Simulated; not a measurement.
{"formula": "Tl2Cu2SnS4", "space_group": "Ibam", "property": "dielectric response", "method": {"name": "r²SCAN perturbation theory, at 0 K", "program": "dft", "known_error": "In our tests against measurements, in r²SCAN, electronic permittivities over 5, in transition metals' compounds, were typically 16% too high (12 crystals)."}, "notes": ["In our tests on crystals that have gaps under 1.5 eV and no Pb or Bi, the electronic permittivity was up to 40% off.", "Our six compounds of Cu had electronic permittivities 15 to 38% too high.", "The indices and the reflectance, at normal incidence, hold well below the gap and above the vibrations, and the polarisability is by Clausius and Mossotti's relation. A single permittivity is a mean over directions, and the single index and the reflectance follow from the mean electronic permittivity. The principal indices are listed lowest first, and the birefringence is their spread.", "Tensors have x along a and y in the plane of a and b, and a Born tensor is that of the atom at its site's listed position, with a row for each direction of the field.", "The listed frequencies are harmonic, at Γ and transverse, with each degenerate set given once. Stability away from Γ wasn't calculated.", "The values leave out spin–orbit coupling.", "The remaining notes are on the crystal's structure and ground state.", "r²SCAN puts Cu's and Ag's filled d levels too high, so such a compound's gap is typically 0.6 to 1.1 eV too narrow, and can close.", "With spin–orbit coupling a gap in r²SCAN is usually too narrow, so it needn't be nearer the real one than the gap without."], "caution": "Some of these results are doubtful; see the notes after them.", "structure": {"cell": {"a": 5.29, "b": 11.503, "c": 13.614}, "sites": [["Tl", "8j", 0.2364, 0.3789, 0], ["Cu", "8g", 0, 0.2748, 0.25], ["Sn", "4a", 0, 0, 0.25], ["S", "16k", 0.2328, 0.1308, 0.1448]], "relaxed_in": "r²SCAN", "starting_structure": "a measured one from the Crystallography Open Database"}, "values": {"static_permittivity": null, "electronic_permittivity": 9.32, "ionic_permittivity": null, "refractive_index": 3.05, "principal_refractive_indices": [3.002, 3.053, 3.105], "birefringence": 0.103, "reflectance_below_the_gap": 0.257, "electronic_polarisability_Å3_per_formula_unit": 36.3, "static_permittivity_tensor": null, "electronic_permittivity_tensor": [[9.32, 0, 0], [0, 9.64, 0], [0, 0, 9.01]], "born_charges_e": [{"site": "Tl", "mean": 2.31, "tensor": [[2.44, 0.13, 0], [-0.02, 1.84, 0], [0, 0, 2.64]]}, {"site": "Cu", "mean": 0.87, "tensor": [[0.77, 0, -0.09], [0, 1.07, 0], [0.04, 0, 0.77]]}, {"site": "Sn", "mean": 3.23, "tensor": [[2.47, 0, 0], [0, 4.15, 0], [0, 0, 3.05]]}, {"site": "S", "mean": -2.39, "tensor": [[-2.22, -0.38, 0.51], [-0.46, -2.5, 0.26], [0.27, 0.08, -2.46]]}], "infrared_active_frequencies_cm-1": [13, 17, 17, 30, 34, 38, 46, 58, 83, 102, 113, 130, 142, 221, 224, 225, 331, 335, 341], "permittivity_that_each_adds": null, "other_optical_frequencies_cm-1": [24, 27, 30, 34, 36, 39, 42, 49, 57, 69, 78, 79, 82, 85, 97, 98, 102, 132, 142, 156, 161, 173, 238, 250, 251, 265, 266, 315, 316, 317, 331, 345], "highest_polar_longitudinal_frequency_cm-1": 360}, "ground_state": {"method": "r²SCAN", "program": "dft", "energy_above_hull_meV_per_atom": 35, "magnetic_order": "none"}, "notes_on_the_results": {"notes": ["The least direct gap is only 0.82 eV in r²SCAN, whose gaps are usually too narrow, so the electronic permittivity and the figures that grow with it may be too large. In our tests r²SCAN's ε∞ was 7% above measurement in GaAs, but 29% in Cu₂O, whose band edge has d states.", "The static permittivity is too unsure to count as a result. A polar vibration, at 17 cm⁻¹, is too near zero to tell whether the crystal would distort, since for such a vibration a real frequency under 20 cm⁻¹ can't be told from an imaginary one. As calculated, the static permittivity would be 65.3 along a, 76.3 along b and 78.5 along c, with a mean of 73.4. The lowest vibration that adds 0.1 or more is at 13 cm⁻¹ (kinetic energy 71% Cu and 25% Tl). The polar vibrations' mean frequency, weighted by what each adds and taken over inverse squares, is only roughly 19 cm⁻¹.", "The lowest optical vibration's kinetic energy is 71% Cu and 25% Tl, and the highest one's 75% S and 25% Sn.", "The structure's symmetry forbids piezoelectricity."]}, "run_times": {"this_property": ["r²SCAN DFPT Γ-point phonons, permittivity and Born charges with their ground state (18 atoms, 72 k-points, further k-points of its own for the field's response): 4.8 min on 4 vCPUs (AMD EPYC 9R45).", "r²SCAN DFPT Γ-point phonons with their ground state (18 atoms, 288 k-points): 10 s on one H100 GPU.", "Together these used 19 vCPU-minutes and 10 s of an H100."]}}